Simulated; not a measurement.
{"formula": "LiIO3", "space_group": "P6_3", "property": "phonon spectrum", "method": {"name": "harmonic phonons by finite displacements in r²SCAN", "program": "Our DFT code for the forces and phonopy 4.13 for the dynamical matrices, with our own scripts for the force constants, their interpolation and the sums", "known_error": "In our tests of r²SCAN on insulators without moments, the highest optical frequency at Γ, without any longitudinal shift, was typically 1.3% from the measured one (91 crystals) and the entropy at 298 K 1.2% (62), with nine in ten within about 6 and 4%, but one soft polar mode was 30% too low. Those tests had phonopy's usual interpolation, and not this one, which hasn't been tested against measurement. It's least sure for the softest sound waves, which it can make too stiff or too soft, and so for the displacements, above all in layers, chains or molecules."}, "notes": ["The force constants are from frozen waves at 4 distinct wavevectors, on a superlattice that is at least 10 Å across. One further wave was calculated apart, and the interpolation doesn't use it.", "The LO–TO splitting is from Born charges and ε∞ found by perturbation theory in our DFT code with r²SCAN.", "The optical frequencies at Γ are without the shift of the longitudinal modes.", "The sums over the modes are given whether or not the crystal survives to each temperature, and leave out anharmonicity and thermal expansion.", "An instability between the calculated wavevectors could be missed, as could a weak one to a uniform strain.", "The Debye temperature is that of a Debye spectrum with the same mean frequency, and can lie far from the usual one, which rests on the sound waves.", "The values leave out spin–orbit coupling.", "The remaining notes are on the crystal's structure and ground state.", "The gap in r²SCAN is typically 20 to 30% too narrow, by our tests."], "structure": {"cell": {"a": 5.477, "c": 5.142}, "sites": [["Li", "2a", 0, 0, 0], ["I", "2b", "1/3", "2/3", 0.0716], ["O", "6c", 0.0956, 0.7551, 0.2376]], "relaxed_in": "r²SCAN", "starting_structure": "a measured one from the Crystallography Open Database"}, "values": {"has_imaginary_modes": false, "highest_frequency_cm-1": 840, "optical_frequencies_at_gamma_cm-1": [96, 96, 145, 149, 175, 175, 190, 212, 212, 227, 287, 287, 327, 327, 344, 344, 344, 344, 360, 390, 500, 753, 753, 756, 756, 790, 816], "highest_longitudinal_frequency_at_gamma_cm-1": 840, "frequencies_at_zone_boundary_cm-1": {"M": [43, 80, 84, 86, 115, 121, 137, 158, 181, 192, 233, 254, 267, 280, 284, 296, 312, 330, 347, 361, 366, 385, 436, 476, 738, 763, 779, 801, 809, 834], "A": [61, 61, 64, 64, 109, 109, 168, 168, 176, 176, 213, 213, 316, 316, 316, 316, 332, 332, 336, 336, 347, 347, 472, 472, 748, 748, 760, 760, 818, 818], "L": [68, 68, 86, 86, 127, 127, 159, 159, 196, 196, 229, 229, 297, 297, 302, 302, 338, 338, 348, 348, 386, 386, 402, 402, 752, 752, 785, 785, 814, 814]}, "dispersion_cm-1": {"(ζ, 0, 0)": {"ζ = 0": [0, 0, 0, 96, 96, 145, 149, 175, 179, 190, 212, 212, 227, 287, 287, 327, 335, 344, 344, 344, 360, 390, 446, 500, 753, 753, 756, 790, 816, 840], "ζ = 1/4*": [38, 43, 78, 92, 108, 128, 138, 165, 178, 192, 222, 233, 249, 283, 285, 319, 323, 331, 344, 357, 362, 387, 443, 487, 745, 759, 766, 794, 814, 838], "ζ = 1/2": [43, 80, 84, 86, 115, 121, 137, 158, 181, 192, 233, 254, 267, 280, 284, 296, 312, 330, 347, 361, 366, 385, 436, 476, 738, 763, 779, 801, 809, 834]}, "(ζ, ζ, 0)": {"ζ = 0": [0, 0, 0, 96, 96, 145, 149, 175, 179, 190, 212, 212, 227, 287, 287, 327, 335, 344, 344, 344, 360, 390, 446, 500, 753, 753, 756, 790, 816, 840], "ζ = 1/3*": [83, 94, 94, 100, 103, 103, 127, 162, 162, 219, 219, 251, 268, 281, 281, 302, 302, 331, 341, 373, 373, 410, 410, 466, 758, 758, 773, 803, 803, 832], "ζ = 1/2": [43, 80, 84, 86, 115, 121, 137, 158, 181, 192, 233, 254, 267, 280, 284, 296, 312, 330, 347, 361, 366, 385, 436, 476, 738, 763, 779, 801, 809, 834]}, "(0, 0, ζ)": {"ζ = 0": [0, 0, 0, 96, 96, 145, 151, 175, 175, 190, 212, 212, 235, 287, 287, 327, 327, 344, 344, 344, 344, 390, 466, 500, 753, 753, 756, 756, 816, 821], "ζ = 1/4*": [29, 30, 62, 86, 88, 137, 159, 159, 187, 192, 198, 218, 271, 296, 297, 325, 332, 336, 336, 341, 349, 379, 466, 489, 749, 752, 757, 759, 816, 820], "ζ = 1/2": [61, 61, 64, 64, 109, 109, 168, 168, 176, 176, 213, 213, 316, 316, 316, 316, 332, 332, 336, 336, 347, 347, 472, 472, 748, 748, 760, 760, 818, 818]}}, "density_of_states": {"bin_width_cm-1": 50, "percent_of_modes": [1, 12, 9, 10, 8, 8, 16, 9, 4, 2, 0, 0, 0, 0, 2, 11, 7]}, "mean_frequency_cm-1": 352, "mean_frequency_by_element_cm-1": {"Li": 336, "I": 195, "O": 409}, "debye_temperature_of_the_mean_frequency_K": 675, "widest_gap_cm-1": 239, "branch_groups": [{"branches": 24, "range_cm-1": [0, 500], "kinetic_energy_percent": {"O": 53, "Li": 25, "I": 22}}, {"branches": 6, "range_cm-1": [739, 840], "kinetic_energy_percent": {"O": 89, "I": 11}}], "zero_point_energy_meV_per_atom": 65.4, "vibrational_free_energy_meV_per_atom": {"50 K": 65, "100 K": 63, "200 K": 52, "298 K": 33, "600 K": -60, "1000 K": -239}, "vibrational_entropy_J_per_K_mol_atoms": {"50 K": 1.9, "100 K": 6.2, "200 K": 14.7, "298 K": 21.7, "600 K": 36.6, "1000 K": 48.8}, "isochoric_heat_capacity_J_per_K_mol_atoms": {"50 K": 3.8, "100 K": 9.0, "200 K": 15.7, "298 K": 19.2, "600 K": 23.0, "1000 K": 24.2}, "isochoric_specific_heat_at_298_K_J_per_g_K": 0.527, "mean_on_site_force_constant_N_per_m": {"Li": 49, "I": 643, "O": 221}, "rms_displacement_along_one_axis_at_298_K_Å": {"Li": 0.132, "I": 0.088, "O": 0.116}, "rms_displacement_along_one_axis_at_0_K_Å": {"Li": 0.09, "I": 0.036, "O": 0.065}, "rms_displacement_by_axis_at_298_K_Å": {"Li": {"c": 0.124, "perpendicular to c": 0.137}, "I": {"c": 0.084, "perpendicular to c": 0.09}, "O": {"c": 0.118, "perpendicular to c": 0.115}}}, "measured": ["Measured: Debye temperature 311.2 K (hexagonal, 298 K, from elastic constants, Hill average of single-crystal elastic constants).", "Measured: heat capacity 106 J/(mol K), or 21.1 J/(K·mol of atoms) (hexagonal).", "Measured: heat capacity 106 J/(mol K) (hexagonal).", "Measured: highest zone-centre phonon 848 cm⁻¹ (single crystal, E1 polar mode, Raman)."], "ground_state": {"method": "r²SCAN", "program": "our DFT code", "energy_above_hull_meV_per_atom": 0, "magnetic_order": "none"}, "repeats": [{"of": "harmonic phonons", "report": ["VASP repeated the harmonic phonons with r²SCAN, on our DFT code's structure, at all its wavevectors. The Born charges and ε∞ are our DFT code's. VASP also repeated what was calculated apart, at q = (1/8, 0, 0). Here q is in the reciprocal axes of the conventional cell.", "Stability of the harmonic phonons in r²SCAN: no mode is imaginary at the wavevectors that were calculated. A weak instability to a uniform strain can be missed.", "At Γ the optical modes are at 97 (×2), 146, 155, 181 (×2), 194, 217 (×2), 230, 287 (×2), 329 (×2), 347 (×2), 349 (×2), 366, 393, 507, 746 (×2), 749 (×2), 786 and 812 cm⁻¹. That is without the field of a longitudinal wave, with which the highest is 834 cm⁻¹. No mode elsewhere is higher.", "On the zone's boundary, where a wave doubles the cell, the lowest mode at each point is 47 cm⁻¹ at M, 62 cm⁻¹ at A and 69 cm⁻¹ at L. The softest has 53% of its kinetic energy on I and 41% on O, and moves the atoms mostly perpendicular to c. O moves furthest.", "For this check both codes moved the atoms by about 0.025 Å, and not the first run's 0.003, so our test by energy that the electrons kept their state is looser. VASP's energy at rest isn't tested, since the codes' energies can't be compared.", "VASP repeated the forces on our DFT code's structure."], "run_times": {"this_calculation": ["Our DFT code, r²SCAN single point, 10 runs (10 atoms, 6×6×6 k-mesh): 24 to 29 s each on 4 vCPUs (AMD EPYC), summing to 4.4 min.", "Our DFT code, r²SCAN single point, 50 runs: from 11 s (20 atoms, 108 k-points) to 49 s (80 atoms, 18 k-points) on 16 vCPUs (AMD EPYC), summing to 19 min.", "phonopy, phonon spectrum and thermal properties from given force constants (10 atoms): 3 s on 4 vCPUs (Intel Xeon)."]}}], "notes_on_the_results": {"notes": ["For the interpolation, each force constant, apart from the dipoles' part, which is summed by Ewald's method, is shared among its pair's periodic images, with weights that fall as the seventh power of their distance, and the shares are then adjusted to meet Born and Huang's conditions of rotational invariance and zero stress. That leaves the modes at the superlattice's own wavevectors as they were calculated.", "Calculated apart, the lowest mode is 21 cm⁻¹ at q = (1/8, 0, 0), where the interpolation gives 21. Wavevectors q are in the reciprocal axes of the conventional cell.", "The zone's boundary is listed only where a wave doubles the cell. The softest mode there has 49% of its kinetic energy on I and 45% on O, and moves the atoms mostly perpendicular to c. O moves furthest.", "The dispersion's lines are in the reciprocal axes of the conventional cell, and run from Γ up to the wave that doubles the primitive cell. A point with * is interpolated, which is least sure for the lowest branches, and can make a real mode imaginary, or an imaginary one real. At ζ = 0 the longitudinal modes have their shift for that direction."]}, "run_times": {"this_property": ["Our DFT code, r²SCAN single point, 12 runs (10 atoms): from 13 s to 24 s (both of those: 6×6×6 k-mesh) on 4 vCPUs (AMD EPYC), summing to 4.1 min.", "Our DFT code, r²SCAN single point, 50 runs: from 9 s (20 atoms, 108 k-points) to 69 s (80 atoms, 18 k-points) on 16 vCPUs (AMD EPYC), summing to 20 min.", "Our DFT code, r²SCAN DFPT permittivity and Born charges with their ground state (10 atoms, 5×5×5 k-mesh, further k-points of its own for the field's response): 8 s on 16 vCPUs (Intel Xeon).", "phonopy, phonon spectrum and thermal properties from given force constants (10 atoms): 3 s on 4 vCPUs (AMD EPYC).", "phonopy, phonon spectrum and thermal properties from given force constants (10 atoms): 21 s on 1 vCPU (Intel Xeon).", "phonopy, phonon density of states from given force constants (10 atoms): 8 s on 1 vCPU (Intel Xeon).", "phonopy, phonon dispersion from given force constants (10 atoms): 1 s on 1 vCPU (Intel Xeon).", "Together these used 5.6 vCPU-hours."]}}